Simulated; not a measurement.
{"formula": "BaRh2Ge4S6", "space_group": "Pbca", "property": "point defect", "of": {"defect": "Br on S's site", "site": ["S", "8c", 0.0041, 0.5516, 0.0044]}, "method": {"name": "HSE06 supercell at one k-point, with the atoms held where r²SCAN left them after a search in PBEsol, and corrected for its size", "program": "VASP 6.6.1, with our DFT code for the band gap and the permittivities, and pydefect 0.10.1 for the correction"}, "notes": ["Charges from +1 to −1 were calculated, in a supercell of 104 atoms whose images lie 8.4 Å apart. There, at one mean-value k-point, away from Γ, VASP relaxed twelve defect structures with PBEsol, and then, with r²SCAN, the best at each charge that the defect held. A relaxation stops, often at its first step in the second functional, once it is predicted to gain under 4 meV more in the first or 8 meV in the second, and that gain is counted. One that runs out of steps may have up to 50 meV left. The size correction (after Kumagai and Oba) uses a static permittivity of 16.2 to 18.6 by axis. Of three sites it is on the one that is lowest at a charge of +1, by 0.61 and 1.14 eV in PBEsol. Its other charges were started only there, and on another site its levels may differ.", "Only the nearest neighbours are listed, so longer bonds may be left out.", "The remaining notes are on the crystal's structure and ground state.", "The gap in r²SCAN is typically 20 to 30% too narrow, by our tests."], "caution": "Some of these results are doubtful; see the notes after them.", "structure": {"cell": {"a": 5.93, "b": 29.333, "c": 5.989}, "sites": [["Ba", "4a", 0, 0, 0], ["Rh", "8c", 0.0126, 0.2005, 0.4953], ["Ge", "8c", 0.0815, 0.6234, 0.9187], ["Ge", "8c", 0.1101, 0.6841, 0.3799], ["S", "8c", 0.0041, 0.5516, 0.0044], ["S", "8c", 0.0119, 0.1135, 0.9625], ["S", "8c", 0.1258, 0.2233, 0.8813]], "relaxed_in": "r²SCAN", "starting_structure": "a measured one from the Crystallography Open Database"}, "values": {"host_band_gap_eV": 2.06}, "ground_state": {"method": "r²SCAN", "program": "our DFT code", "energy_above_hull_meV_per_atom": 13, "magnetic_order": "none"}, "notes_on_the_results": {"notes": ["VASP then ran HSE06 on two of the defect's structures and on the perfect cell, with the atoms held. Those are the states that were stable in r²SCAN or might become so, and the hybrid hasn't tested any other charge. The valence-band top is the perfect cell's highest level, moved by r²SCAN's step from its k-point to the true top, and the gap of 2.1 eV is HSE06's by our DFT code.", "As the Fermi level rises through the gap, the defect's charge seems to go from +1 to −1. (+1/−1) isn't settled: at a charge of 0, the search for a trapped electron found only one that has at most a quarter of its orbital on any one atom, and whose depth this method can't give. Such a carrier can still be a small polaron that one atom shares with its neighbours. By r²SCAN or r²SCAN+rVV10, with the self-interaction taken out, most that we examined had over two thirds of their orbital on seven atoms. Whatever that state's energy, the charges +1 and −1 cross 1.74 eV above the valence-band top and 0.32 eV below the conduction-band bottom, so the donor level is at least that deep. The charge of −1 may not be stable at all, since the state at a charge of 0 may lie lower.", "Counting from the valence-band top, the study from r²SCAN's energies, in the same gap, has (+1/−1) unsettled at 1.64 eV. Not all of that study's levels are settled.", "At a charge of +1, it has 1 Ge at 2.47 Å, where S had 1 Ge at 2.22 Å. At a charge of −1, it has 1 Ge at 2.70 Å and 1 S at 3.13 Å, where S had 1 Ge at 2.22 Å and 1 S at 3.03 Å, and one Ge atom has moved 0.7 Å away from the defect's site."], "on_the_method": {"known_error": "Twenty donors' levels were 0.13 eV from measured ones on average, but the eight deeper than 0.1 eV were 0.3 off and the worst 1.2."}}, "run_times": {"this_property": ["Our DFT code, r²SCAN single point (52 atoms, 18 k-points): 15 s on 16 vCPUs (AMD EPYC).", "Our DFT code, HSE06 single point with band energies (52 atoms, 9 k-points, bands at 2 k-points): 5.7 min on 32 vCPUs (AMD EPYC).", "Our DFT code, r²SCAN single point with band energies (52 atoms, 25 k-points, bands at 4 k-points): 20 s on 16 vCPUs (AMD EPYC).", "Our DFT code, r²SCAN DFPT Γ-point phonons, permittivity and Born charges with their ground state (52 atoms, 25 k-points, further k-points of its own for the field's response): 12 min on 16 vCPUs (AMD EPYC).", "pydefect, finite-size charge corrections, 34 runs: 2 to 9 s each on 4 vCPUs, summing to 2.4 min.", "Its runs, timed or not, include those on the perfect crystal, and the semilocal search for the defect's structures."]}}